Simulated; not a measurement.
{"formula": "NaV3F10", "space_group": "C2/c", "property": "Bader charges", "method": {"name": "r²SCAN+U (U = 1 eV on V), with Bader's analysis of the density", "program": "our DFT code", "known_error": "In our tests on over 100 crystals, our DFT code's and VASP's mean charges of an element differed by 0.01 e in the median, and by about 0.3 e at most, in perchlorates, where our DFT code's match a calculation with all the electrons."}, "notes": ["A Bader charge is not an oxidation state: in a salt it's usually smaller, and in an alloy it also counts how the atoms share the space.", "Our own script averages the atoms' charges, and gives any maximum of the density on a bond between two like atoms of a non-metal or metalloid to those atoms.", "The remaining notes are on the crystal's structure and ground state.", "In our tests on five chlorides and bromides, the gap in r²SCAN with a U was up to 1.5 eV too narrow. We have tested no fluoride, whose gap may be several eV too narrow.", "r²SCAN+U can choose the wrong magnetic order, or give one to a crystal that really has none.", "With a U, an order of the d orbitals can distort a crystal far more than it really does."], "values": {"mean_charges_e": {"Na": 0.92, "V": 2.15, "F": -0.74}, "mean_basin_volumes_Å3": {"Na": 8.8, "V": 7.9, "F": 15.7}}, "structure": {"cell": {"a": 7.471, "b": 15.676, "c": 7.473, "beta": 119.98}, "sites": [["Na", "4e", 0, 0.1239, 0.25], ["V", "4e", 0, 0.3744, 0.25], ["V", "4e", 0, 0.6235, 0.25], ["V", "4e", 0, 0.8729, 0.25], ["F", "4e", 0, 0.2587, 0.25], ["F", "4e", 0, 0.5011, 0.25], ["F", "4e", 0, 0.7468, 0.25], ["F", "4e", 0, 0.989, 0.25], ["F", "8f", 0.0899, 0.3797, 0.5406], ["F", "8f", 0.1984, 0.1281, 0.6573], ["F", "8f", 0.2117, 0.1274, 0.0511]], "relaxed_in": "r²SCAN+U (U = 1 eV on V)", "starting_structure": "a calculated one from the Alexandria database"}, "ground_state": {"method": "r²SCAN+U", "program": "our DFT code", "energy_above_hull_meV_per_atom": 8, "magnetic_order": "ferromagnetic"}, "notes_on_the_results": {"notes": ["The remaining notes are on the crystal's structure and ground state.", "The crystal's relaxation began in space group Fddd with 28 atoms in the primitive cell, and didn't keep that symmetry."]}, "run_times": {"this_property": ["Our DFT code, r²SCAN+U single point with Bader charges (28 atoms, 5×5×5 k-mesh, spin-polarised): 77 s on 16 vCPUs (Intel Xeon)."]}}